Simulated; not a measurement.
{"formula": "Li2P2S6", "space_group": "C2/m", "property": "dielectric response", "method": {"name": "r²SCAN perturbation theory, at 0 K", "program": "dft", "known_error": "In our tests against measurements, in r²SCAN, electronic permittivities of main-group and closed-shell compounds were typically 4% too high (65 crystals), and static ones under 20 were 4% off (85, mostly measured at room temperature)."}, "notes": ["The indices and the reflectance, at normal incidence, hold well below the gap and above the vibrations, and the polarisability is by Clausius and Mossotti's relation. A single permittivity is a mean over directions, and the single index and the reflectance follow from the mean electronic permittivity. The principal indices are listed lowest first, and the birefringence is their spread.", "Tensors have x along a and y in the plane of a and b, and a Born tensor is that of the atom at its site's listed position, with a row for each direction of the field. An element's sites are numbered in the structure's order.", "The listed frequencies are harmonic, at Γ and transverse, with each degenerate set given once. Stability away from Γ wasn't calculated.", "The remaining notes are on the crystal's structure and ground state.", "The gap in r²SCAN is typically 20 to 30% too narrow, by our tests."], "caution": "Some of these results are doubtful; see the notes after them.", "structure": {"cell": {"a": 11.231, "b": 7.065, "c": 6.61, "beta": 125.88}, "sites": [["Li", "4g", 0, 0.2423, 0], ["P", "4i", 0.1519, 0, 0.5769], ["S", "4h", 0, 0.2205, 0.5], ["S", "4i", 0.1943, 0, 0.3226], ["S", "4i", 0.3199, 0, 0.9344]], "relaxed_in": "r²SCAN", "starting_structure": "a measured one from the Crystallography Open Database"}, "values": {"static_permittivity": 8.91, "electronic_permittivity": 4.66, "ionic_permittivity": 4.25, "refractive_index": 2.16, "principal_refractive_indices": [2.005, 2.139, 2.322], "birefringence": 0.317, "reflectance_below_the_gap": 0.135, "electronic_polarisability_Å3_per_formula_unit": 27.9, "static_permittivity_tensor": [[10.0, 0, -1.7], [0, 5.6, 0], [-1.7, 0, 11.1]], "electronic_permittivity_tensor": [[5.38, 0, 0.1], [0, 4.02, 0], [0.1, 0, 4.59]], "born_charges_e": [{"site": "Li", "mean": 1.2, "tensor": [[1.1, 0, -0.08], [0, 1.18, 0], [0.43, 0, 1.33]]}, {"site": "P", "mean": 2.67, "tensor": [[3.85, 0, 0.14], [0, 1.03, 0], [0.26, 0, 3.13]]}, {"site": "S1", "mean": -1.0, "tensor": [[-1.71, 0, -0.16], [0, -0.55, 0], [-0.27, 0, -0.72]]}, {"site": "S2", "mean": -1.43, "tensor": [[-1.83, 0, 0.75], [0, -0.89, 0], [0.2, 0, -1.58]]}, {"site": "S3", "mean": -1.44, "tensor": [[-1.4, 0, -0.66], [0, -0.77, 0], [-0.63, 0, -2.16]]}], "infrared_active_frequencies_cm-1": [56, 167, 169, 177, 217, 260, 274, 276, 392, 512, 536, 633], "permittivity_that_each_adds": [1.25, 0.72, 0.05, 0.01, 0.4, 0.17, 0.54, 0.44, 0.07, 0.39, 0.03, 0.18], "other_optical_frequencies_cm-1": [29, 98, 115, 149, 173, 190, 209, 223, 279, 296, 317, 371, 417, 585, 643], "highest_polar_longitudinal_frequency_cm-1": 671}, "ground_state": {"method": "r²SCAN", "program": "dft", "energy_above_hull_meV_per_atom": 16, "magnetic_order": "none"}, "notes_on_the_results": {"notes": ["Of the 4.25 that the ions add to the mean permittivity, 1.25 comes from the vibration at 56 cm⁻¹ (kinetic energy 78% S and 21% Li), 0.72 from that at 167 cm⁻¹ (66% Li and 33% S) and 0.54 from that at 274 cm⁻¹ (51% Li and 46% S). The polar vibrations' mean frequency, weighted by what each adds and taken over inverse squares, is 96 cm⁻¹.", "The lowest optical vibration's kinetic energy is 71% S and 29% Li, and the highest one's 62% P and 37% S.", "The lowest vibration at Γ, at 29 cm⁻¹, is too near zero to tell whether the crystal would distort.", "The structure's symmetry forbids piezoelectricity."]}, "run_times": {"this_property": ["r²SCAN DFPT Γ-point phonons, permittivity and Born charges with their ground state (10 atoms, 4×4×4 k-mesh, further k-points of its own for the field's response): 23 s on 16 vCPUs (Intel Xeon).", "r²SCAN DFPT Γ-point phonons with their ground state (10 atoms, 288 k-points): 44 s on 16 vCPUs (Intel Xeon).", "Together these used 18 vCPU-minutes."]}}